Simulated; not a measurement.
{"formula": "TiS2", "space_group": "R-3m", "property": "point defect", "of": {"defect": "Ti vacancy"}, "method": {"name": "HSE06 supercell at one k-point, with the atoms held where r²SCAN+rVV10 left them after a search in PBEsol, and corrected for its size", "program": "VASP 6.6.1, with our DFT code for the band gap and the permittivities, and pydefect 0.10.1 for the correction", "known_error": "This sort of defect wasn't checked systematically, but donors' levels deeper than 0.1 eV were 0.3 eV from measured ones on average, and anion vacancies' 0.5 eV."}, "notes": ["Charges from +2 to −4 were calculated, in a supercell of 48 atoms whose images lie 10.1 Å apart. There, at one mean-value k-point, away from Γ, VASP relaxed 34 defect structures with PBEsol, and then, with r²SCAN+rVV10, the best at each charge that the defect held. A relaxation stops, often at its first step in the second functional, once it is predicted to gain under 4 meV more in the first or 8 meV in the second, and that gain is counted. One that runs out of steps may have up to 50 meV left. The size correction (after Kumagai and Oba) uses a static permittivity of 6 to 130 by axis."], "caution": "Some of these results are doubtful; see the notes after them.", "structure": {"cell": {"a": 3.41, "c": 18.91}, "sites": [["Ti", "3a", 0, 0, 0], ["S", "6c", 0, 0, 0.4076]], "relaxed_in": "r²SCAN+rVV10", "starting_structure": "a calculated one from the Materials Project"}, "values": {"host_band_gap_eV": 0.66}, "ground_state": {"method": "r²SCAN+rVV10", "program": "our DFT code", "energy_above_hull_meV_per_atom": 27, "magnetic_order": "none"}, "notes_on_the_results": {"notes": ["VASP then ran HSE06 on seven of the defect's structures and on the perfect cell, with the atoms held. Those are the states that were stable in r²SCAN or might become so, and the hybrid hasn't tested any other charge. The valence-band top is the perfect cell's highest level, moved by r²SCAN's step from its k-point to the true top, and the gap of 0.7 eV is HSE06's by our DFT code.", "As the Fermi level rises through the gap, the defect's charge seems to go from +2 to 0, then −2. (+2/0) isn't settled: at a charge of +1, its electron might trap itself in so polar a crystal, and no distortion that would trap it was calculated. Whatever that state's energy, the charges +2 and 0 cross 0.26 eV above the valence-band top and 0.40 eV below the conduction-band bottom. The charge of 0 may not be stable at all, since the state at a charge of +1 may lie lower. (0/−2) isn't settled, and came out 0.61 eV above the valence-band top and 0.05 eV below the conduction-band bottom. It takes more than one electron at once (negative U), and there the charge −1 lies 0.52 eV higher.", "Counting from the valence-band top, the study from r²SCAN+rVV10's energies, in the same gap, has (+2/0) at 0.06 eV; (0/−2) at 0.43 eV; (−2/−4) unsettled at 0.56 eV.", "At a charge of −2, its 6 nearest S (at first 2.42 Å away) move by up to 0.3 Å outwards and 0.6 Å inwards, and two S have formed a bond of 2.08 Å. At a charge of 0, one S atom nearby moves 1.9 Å towards the site, and then has 2 S at 2.08 Å. At a charge of +2, one S atom nearby moves 2.7 Å, into the empty site, and then has 3 S at 2.08 to 2.11 Å.", "At a charge of −2 or above, the vacancy's holes can bond the anions around it in many ways. So further starting structures brought those anions together, or moved one towards the empty site. The most promising new structures, if any, were also relaxed in r²SCAN+rVV10, and count where it finds them clearly lower. A still lower one isn't ruled out. That near the conduction-band bottom, and at so high a charge, (0/−2) may not lie in the gap at all, given the error of the correction for the cell's size. Not every starting structure settled in the search for a distortion that traps a hole at a charge of −4, so a lower state at a charge of −3 may have been missed.", "These further numbers aren't settled. By HSE06's own states, at +2, +1, 0, −1, −2, −3 and −4, (+2/+1) lies 0.19 eV inside the conduction band. The energy of so spread a hole depends on the cell. At its one k-point, the perfect crystal's highest filled level lies 0.51 eV below the valence-band top, and the hole gains up to 0.13 eV by exchange with itself.", "At a charge of +2 it has in effect become S on Ti's site beside a vacancy of S. No barrier to that change was calculated, so a plain vacancy may persist, with other levels. Only the nearest neighbours are listed, so longer bonds may be left out.", "The remaining notes are on the crystal's structure and ground state.", "The crystal's relaxation moved far from the starting structure.", "The crystal lies 27 meV per atom above another structure of this formula, one from the Materials Project in space group P-3m1.", "In r²SCAN+rVV10, a gap as narrow as this crystal's is often half the real one, or less."]}, "run_times": {"this_property": ["Our DFT code, r²SCAN single point, 2 runs (3 atoms): 5 s (196 k-points) and 6 s (722 k-points) on 4 vCPUs (AMD EPYC).", "Our DFT code, r²SCAN single point with band energies, 3 runs (3 atoms, 432 k-points): from 5 s (bands at 8 k-points) to 7 s (bands at 214 k-points) on 4 vCPUs (AMD EPYC), summing to 17 s.", "Our DFT code, HSE06 single point with band energies (3 atoms, 256 k-points, bands at 1 k-point): 15 s on 16 vCPUs (AMD EPYC).", "Our DFT code, HSE06 single point (3 atoms, 256 k-points): 9 s on 16 vCPUs (AMD EPYC).", "Our DFT code, r²SCAN DFPT Γ-point phonons, permittivity and Born charges with their ground state (3 atoms, 722 k-points, 3,136-point k-mesh for the density and further k-points of its own for the field's response): 26 s on 16 vCPUs (AMD EPYC).", "pydefect, finite-size charge corrections, 36 runs: 2 to 5 s each on 4 vCPUs, summing to 1.9 min.", "Its runs, timed or not, include those on the perfect crystal, and the semilocal search for the defect's structures."]}}